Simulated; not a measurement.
{"reaction": "SiFCl3 → SiFCl2 + Cl", "what": "Loss of Cl from trichlorofluorosilane as a radical, in the gas", "about": "Each species is calculated as one uncharged molecule in vacuum, in its lowest form found, whatever its form in a real solid, liquid or vapour. Molecules are chosen to fill series, and some have never been made.", "series": ["Loss of Cl from MFCl3 as a radical, in the gas", "Loss of X from SiFX3 as a radical, in the gas", "Loss of Cl from SiCl3Z as a radical, in the gas", "Loss of Cl from SiClₙF₄₋ₙ as a radical, in the gas"], "method": {"program": "The DFT code, in Gaussian basis sets, with all electrons and scalar relativity (X2C).", "structures": "Shapes, conformers and spins were searched with the learned potential OrbMol-v2. The lowest few of each spin were then relaxed in PBE0-D3(BJ), which also gave the harmonic vibrations. That used x2c-TZVPPall on C and H, and the energies' basis on other atoms.", "energies": "Single points on those structures, each with a search for lower electronic states, in x2c-TZVPPall (quadruple zeta from K on) with added diffuse functions, and with no counterpoise correction. Open shells are unrestricted, and so is a singlet where that lowers it. Each species has the spin that is lowest in ωB97M-V, which is the main method. ωB97M(2) is a double hybrid.", "CCSD(T)": "On restricted Hartree–Fock orbitals, in x2c-TZVPPall, plus MP2's change on going to x2c-QZVPPall with added diffuse functions. Hf to Hg instead have cc-pwCVTZ-PP and cc-pwCVQZ-PP, with core potentials. The valence is correlated, with any shells just under it, and the rest is frozen. It isn't extrapolated to a complete basis.", "thermal_terms": "An ideal gas at 1 bar, of rigid rotors with PBE0-D3(BJ)'s unscaled harmonic vibrations. The entropy of modes under about 100 cm⁻¹ is damped by Grimme's formula. Only one conformer counts, so entropies and free energies of floppy molecules are rough. All the methods share these terms, and the spin–orbit shift.", "charges_and_bond_orders": "Intrinsic charges and spin populations come from the DFT code's own form of intrinsic atomic orbitals, and bond orders are Wiberg–Mayer indices in similar orbitals.", "spin_orbit_coupling": "Only degenerate radicals' first-order lowering is counted, from their PBE0 orbitals, or for a free atom from the DFT code's built-in PBE atom."}, "check_against_measurements": "On 36 measured main-group bond enthalpies (nearly all to H, halogens or alkyls, and none of them to Ga or In), ωB97M-V is off by a mean of 10 kJ/mol (3.1%), and passes the marks that were set beforehand. Its changes between like molecules are 18% off, and 40 of the 40 clear ones have the right sign. The other methods' mean errors are PBE0-D3(BJ) 4.7% on 39, r²SCAN-D4 5.4% on 39, ωB97M(2) 3.3%, CCSD(T) 3.3% on 38. Cases that the two ωB97M functionals were probably fitted to don't count for those.", "check_of_the_search": "Of 139 random reactions that were searched again, with 2.5 times the effort and other random starts, 0 of 263 species and 2 of 32 saddles came out over 4 kJ/mol lower. The largest fall in a barrier was 41 kJ/mol (13%). The reaction enthalpies moved by a mean of 0.1 kJ/mol (0.04%). That leaves out 1 whose repeat hadn't ended.", "products_less_reactants": {"enthalpy_at_298_K_kJ_per_mol": {"ωB97M-V": 475.1, "PBE0-D3(BJ)": 456.5, "r²SCAN-D4": 455.9, "ωB97M(2)": 470.2, "CCSD(T)": 465.7}, "agreement": "The 5 values agree on its sign. They span 19 kJ/mol, or 4% of ωB97M-V's.", "its_parts_kJ_per_mol": {"ωB97M-V electronic energy": 482.3, "spin–orbit shift": -3.7, "PBE0-D3(BJ) zero-point energy": -6.5, "heating to 298 K": 3.0}, "PBE0-D3(BJ)_entropy_at_298_K_J_per_mol_K": 151, "ωB97M-V_Gibbs_energy_at_1_bar_kJ_per_mol": {"298 K": 430, "500 K": 399, "700 K": 369}, "D3(BJ)_dispersion's_part_of_PBE0's_value_kJ_per_mol": 6.1}, "the_broken_bond_in_PBE0-D3(BJ)": {"ligand": "Cl", "distances_Å": {"Si–Cl": 2.015}, "bond_order": 0.93, "relaxed_force_constant_N_per_m": 320, "ligand's_intrinsic_charge_e": -0.28, "ligand's_Bader_charge_e": -0.74, "electronic_energy_to_part_the_unrelaxed_fragments_kJ_per_mol": 464, "their_relaxation_afterwards_kJ_per_mol": {"the rest": -2, "the ligand": 0}}, "ceilings_on_the_rate": {"method": "A rough ceiling, as no path was searched: the equilibrium constant, times the rate at which the two products would rejoin if every collision of hard spheres 5 Å across did so, and at most kT/h. A barrier to rejoining, a change of spin or the need to line up makes the real rate lower, perhaps by powers of ten. It's the forward rate alone, in the high-pressure limit, so a small molecule at a reactor's pressure can be far slower, and a surface far faster. The rates aren't checked against measurements, and an error of 10 kJ/mol changes one 8-fold at 300 °C. The methods share their entropies, whose error can be tenfold too, and isn't in the spread.", "200 °C": {"log10_of_the_rate_per_s": {"ωB97M-V": -34.7, "PBE0-D3(BJ)": -32.6, "r²SCAN-D4": -32.6, "ωB97M(2)": -34.2, "CCSD(T)": -33.6}, "spread_across_methods_in_powers_of_ten": 2.1, "in_ωB97M-V": {"set_by": "the products' parting", "ΔH_kJ_per_mol": 475, "log10_of_the_prefactor_of_exp(−ΔH/RT)_per_s": 17.8}}, "300 °C": {"log10_of_the_rate_per_s": {"ωB97M-V": -25.6, "PBE0-D3(BJ)": -23.9, "r²SCAN-D4": -23.8, "ωB97M(2)": -25.1, "CCSD(T)": -24.7}, "spread_across_methods_in_powers_of_ten": 1.7, "in_ωB97M-V": {"set_by": "the products' parting", "ΔH_kJ_per_mol": 475, "log10_of_the_prefactor_of_exp(−ΔH/RT)_per_s": 17.8}}, "400 °C": {"log10_of_the_rate_per_s": {"ωB97M-V": -19.2, "PBE0-D3(BJ)": -17.7, "r²SCAN-D4": -17.7, "ωB97M(2)": -18.8, "CCSD(T)": -18.4}, "spread_across_methods_in_powers_of_ten": 1.5, "in_ωB97M-V": {"set_by": "the products' parting", "ΔH_kJ_per_mol": 475, "log10_of_the_prefactor_of_exp(−ΔH/RT)_per_s": 17.7}}}, "species": [{"species": "SiFCl3", "name": "trichlorofluorosilane", "formula": "Cl3FSi", "spin": "singlet", "starts_relaxed": {"by the learned potential": 16, "by DFT, until clearly higher": 3}, "in_PBE0-D3(BJ)": {"bonds_to_the_centre": [{"ligand": "F", "count": 1, "distances_Å": {"Si–F": 1.575}, "bond_order": 0.66, "relaxed_force_constant_N_per_m": 575, "ligand's_intrinsic_charge_e": -0.54}, {"ligand": "Cl", "count": 3, "distances_Å": {"Si–Cl": 2.014}, "bond_order": 0.93, "relaxed_force_constant_N_per_m": 320, "ligand's_intrinsic_charge_e": -0.28}], "angles_degrees": {"Cl–Si–Cl": [111], "Cl–Si–F": [108]}, "centre's_charge_e": {"intrinsic": 1.4, "Bader": 3.07}, "dipole_moment_D": 0.56, "highest_filled_level_eV": -9.64, "orbital_gap_eV": 8.96, "zero_point_energy_kJ_per_mol": 22.6, "entropy_at_298_K_J_per_mol_K": 332, "strongest_harmonic_infrared_bands_[cm⁻¹,km/mol]": [[231, 4], [274, 29], [462, 5], [638, 441], [936, 136]], "atoms_Å": "Si 0.000 0.000 0.000; F 1.144 -0.869 -0.645; Cl 0.651 1.901 0.144; Cl -0.413 -0.747 1.825; Cl -1.621 -0.102 -1.192"}}, {"species": "SiFCl2", "name": "dichlorofluorosilicon", "formula": "Cl2FSi", "spin": "doublet", "⟨S²⟩_in_ωB97M-V": 0.751, "starts_relaxed": {"by the learned potential": 16, "by DFT, until clearly higher": 3}, "in_PBE0-D3(BJ)": {"bonds_to_the_centre": [{"ligand": "F", "count": 1, "distances_Å": {"Si–F": 1.589}, "bond_order": 0.7, "relaxed_force_constant_N_per_m": 530, "ligand's_intrinsic_charge_e": -0.54}, {"ligand": "Cl", "count": 2, "distances_Å": {"Si–Cl": 2.039}, "bond_order": 0.99, "relaxed_force_constant_N_per_m": 282, "ligand's_intrinsic_charge_e": -0.28}], "angles_degrees": {"Cl–Si–Cl": [111], "Cl–Si–F": [108]}, "centre's_charge_e": {"intrinsic": 1.1, "Bader": 2.32}, "centre's_intrinsic_spin_population": 0.75, "dipole_moment_D": 0.81, "highest_filled_level_eV": -7.32, "orbital_gap_eV": 3.86, "zero_point_energy_kJ_per_mol": 16.1, "entropy_at_298_K_J_per_mol_K": 317, "strongest_harmonic_infrared_bands_[cm⁻¹,km/mol]": [[229, 6], [288, 12], [509, 46], [597, 207], [896, 142]], "atoms_Å": "Si 0.000 0.000 0.000; F -0.802 -1.368 -0.092; Cl -1.343 1.527 -0.150; Cl 0.945 0.054 1.806"}}, {"species": "Cl", "name": "chlorine atom", "formula": "Cl", "smiles": "[Cl]", "spin": "doublet", "⟨S²⟩_in_ωB97M-V": 0.752}], "run_times": ["search over shapes, conformers and spins, with the learned potential OrbMol-v2, 2 runs (4 to 5 atoms): 12 to 17 s each on 4 vCPUs (AMD EPYC).", "PBE0-D3(BJ) relaxations and vibrations, in the DFT code, 3 runs (1 to 5 atoms): 5 to 80 s each on 4 vCPUs (AMD EPYC, Intel Xeon).", "single points in four functionals, with PBE0's charges and bond orders, in the DFT code, 3 runs (1 to 5 atoms): 7 to 25 s each on 4 vCPUs (AMD EPYC, Intel Xeon).", "CCSD(T) in a triple-zeta basis, and MP2 in a quadruple-zeta one, in the DFT code, 2 runs (4 to 5 atoms): 12 to 26 s each on 8 vCPUs (AMD EPYC).", "CCSD(T) in a triple-zeta basis, and MP2 in a quadruple-zeta one, in the DFT code (1 atoms): 4 s on 4 vCPUs (AMD EPYC).", "PBE0-D3(BJ) single points of the two unrelaxed fragments, in the DFT code (4 atoms): 7 s on 4 vCPUs (AMD EPYC)."]}